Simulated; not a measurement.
{"formula": "Cs3LaF6", "space_group": "C2/m", "property": "electric field gradients and quadrupole couplings", "method": {"name": "r²SCAN", "program": "dft", "known_error": "In our tests on 74 crystals, 83 quadrupole couplings of various elements lay typically 10% from the measured ones, and within 25% four times in five, though small ones can be far off."}, "notes": ["The gradients are for atoms at rest. Vzz is the tensor's principal value of largest size. A coupling is the size of eQVzz/h, for the isotope's tabulated quadrupole moment Q (Stone, IAEA, INDC(NDS)-0833, 2021). A site's number counts its element's sites in the structure's order.", "The remaining notes are on the crystal's structure and ground state.", "The gap of a halide in r²SCAN is typically 25 to 35% too narrow, by our tests."], "caution": "Some of these results are doubtful; see the notes after them.", "values": {"sites": {"Cs1": {"Vzz_1e21_V_per_m2": -6.05, "asymmetry": 0.23, "isotope": "133Cs", "quadrupole_coupling_size_MHz": 0.502, "highest_NQR_line_MHz": 0.107}, "Cs2": {"Vzz_1e21_V_per_m2": -6.51, "asymmetry": 0.75, "isotope": "133Cs", "quadrupole_coupling_size_MHz": 0.54, "highest_NQR_line_MHz": 0.109}, "La": {"Vzz_1e21_V_per_m2": -3.31, "asymmetry": 0.85, "Vzz_axis": "along a", "isotope": "139La", "quadrupole_coupling_size_MHz": 16.5, "highest_NQR_line_MHz": 3.26}, "F1": {"Vzz_1e21_V_per_m2": 0.55, "asymmetry": 0.34}, "F2": {"Vzz_1e21_V_per_m2": 0.52, "asymmetry": 0.79}}}, "structure": {"cell": {"a": 12.132, "b": 7.045, "c": 7.226, "beta": 124.01}, "sites": [["Cs", "2a", 0, 0, 0], ["Cs", "4i", 0.2459, 0, 0.7273], ["La", "2d", 0, 0.5, 0.5], ["F", "4i", 0.2875, 0, 0.1714], ["F", "8j", 0.0701, 0.2704, 0.3551]], "relaxed_in": "r²SCAN", "starting_structure": "a calculated one from the Alexandria database"}, "ground_state": {"method": "r²SCAN", "program": "dft", "energy_above_hull_meV_per_atom": 30, "magnetic_order": "none"}, "notes_on_the_results": {"notes": ["Where the asymmetry is near 1, Vzz's sign and axis say little."]}, "run_times": {"this_property": ["r²SCAN single point with electric field gradients (10 atoms, 160 k-points): 22 s on 4 vCPUs (Intel Xeon)."]}}